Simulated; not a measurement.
{"formula": "Na2Mg2US6", "space_group": "C2/m", "property": "effective masses", "method": {"name": "r²SCAN without spin–orbit coupling or phonons, as the bare bands' conductivity masses, averaged over each edge's carriers at 300 K", "program": "The DFT code and BoltzTraP2 26.3.1"}, "notes": ["A carrier's mass is the harmonic mean over directions.", "The distance to the next band is the least at one k-point, among the states within 0.1 eV of the edge.", "A density-of-states mass gives the effective density of states at 300 K, and can lie under the conductivity mass where a band isn't parabolic.", "Values are capped at 50 mₑ. A heavier mass is only rough, and the interpolation's noise can make it far too light.", "In reality an actinide's 5f bands are much changed by spin–orbit coupling and by correlation, which are left out, so the figures for any edge that is made of them are only a rough guide.", "Coordinates of k are in the reciprocal axes of the conventional cell.", "The remaining notes are on the crystal's structure and ground state.", "With spin–orbit coupling a gap in r²SCAN is usually too narrow, so it needn't be nearer the real one than the gap without."], "caution": "Some of these results are doubtful; see the notes after them.", "structure": {"cell": {"a": 6.503, "b": 11.194, "c": 7.041, "beta": 108.09}, "sites": [["Na", "4g", 0, 0.169, 0], ["Mg", "4h", 0, 0.3323, 0.5], ["U", "2c", 0, 0, 0.5], ["S", "4i", 0.2538, 0, 0.2865], ["S", "8j", 0.2353, 0.1638, 0.7165]], "relaxed_in": "r²SCAN", "starting_structure": "a calculated one from the Alexandria database"}, "values": {"electron_mass_mₑ": "over 50", "electron_masses_by_direction_mₑ": {"at 7° from a": "over 50", "along b": "over 50", "at 7° from the normal to the ab plane": "over 50"}, "electron_density_of_states_mass_mₑ": 34, "effective_density_of_conduction_states_at_300_K_per_cm3": 4.9e+21, "conduction_bottom_at": "zone-boundary point k = (0.5, 0.5, −0.5)", "distance_to_the_next_conduction_band_eV": 0.27, "hole_mass_mₑ": 1.3, "hole_masses_by_direction_mₑ": {"along b": 0.6, "at 12° from [101]": 1.9, "at 16° from [10−1]": 7.5}, "hole_density_of_states_mass_mₑ": 2.0, "effective_density_of_valence_states_at_300_K_per_cm3": 7.3e+19, "valence_top_at": "zone-boundary point k = (0, 1, 0)", "distance_to_the_next_valence_band_eV": 0.23}, "ground_state": {"method": "r²SCAN", "program": "dft", "energy_above_hull_meV_per_atom": 56, "magnetic_order": "none"}, "notes_on_the_results": {"notes": ["Electrons, whose edge lies at the zone-boundary point k = (0.5, 0.5, −0.5): 200 mₑ at 7° from a, 330 along b and 530 at 7° from the normal to the ab plane, with a harmonic mean of 300. Their density-of-states mass, with all bands and valleys, is 33.7 mₑ. At the edge's own wavevector, the next band lies 0.44 eV higher. Among the states within 0.1 eV of the edge, that vertical distance falls to about 0.27 eV.", "The gap of these bands, 1.09 eV, is well under HSE06's with spin–orbit coupling, 2.09, so their edges may be other states than the real ones, or have other shapes.", "The remaining notes are on the crystal's structure and ground state.", "At its size, the gap in r²SCAN is typically 20 to 40% too narrow, by our tests, and can be under half the real one."], "on_the_method": {"known_error": "We have no test on bands as narrow as its electrons', whose masses depend strongly on the functional, and whose real carriers often hop as small polarons."}}, "run_times": {"this_property": ["r²SCAN single point with band energies, 5 runs (11 atoms, 36 k-points): from 10 s (bands at 295 k-points) to 24 s (bands at 320 k-points) on 16 vCPUs (Intel Xeon), summing to 81 s.", "BoltzTraP2, band interpolation and Boltzmann transport (11 atoms, 6 bands, 591 irreducible k-points): 7 s on 4 vCPUs (AMD EPYC).", "Together these used 22 vCPU-minutes."]}}